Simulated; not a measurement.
{"formula": "C12H16K2MgN12O16", "space_group": "C2/m", "property": "refractive index and optical absorption", "method": {"name": "r²SCAN+rVV10 by independent particles, moved to HSE06's gap, without excitons, local fields, phonons or spin–orbit coupling", "program": "dft", "known_error": "In our tests on 54 crystals with direct gaps over 1.2 eV, it missed the refractive index measured below the gap by 3% on average, while Abbe numbers were about a quarter too high, and absorption near the edge was often only half the measured."}, "notes": ["Local fields, which are strong in a molecule or a molecular ion, would lower the index most along its bonds, and can halve the birefringence, though they hardly changed a carbonate's.", "The onsets share the error of HSE06's gap. In our tests on 19 crystals other than halides to which it gave over 6 eV, HSE06 missed the measured gap, mostly an edge of absorption, by 0.65 eV on average, and was usually too narrow.", "Coordinates of k are in the reciprocal axes of the conventional cell.", "The remaining notes are on the crystal's structure and ground state.", "The gap in r²SCAN+rVV10 is typically 20 to 30% too narrow, by our tests."], "structure": {"cell": {"a": 11.67, "b": 15.936, "c": 6.765, "beta": 117.37}, "sites": [["K", "4i", 0.3547, 0, 0.1316], ["Mg", "2a", 0, 0, 0], ["C", "4g", 0, 0.3165, 0], ["C", "4h", 0, 0.317, 0.5], ["C", "8j", 0.1022, 0.1836, 0.5091], ["C", "8j", 0.104, 0.1825, 0.0151], ["O", "4g", 0, 0.3933, 0], ["O", "4h", 0, 0.3938, 0.5], ["O", "4i", 0.0902, 0, 0.7917], ["O", "4i", 0.1752, 0, 0.2948], ["O", "8j", 0.1985, 0.1472, 0.5162], ["O", "8j", 0.2023, 0.1473, 0.0297], ["N", "4g", 0, 0.1394, 0], ["N", "4h", 0, 0.1409, 0.5], ["N", "8j", 0.101, 0.2701, 0.5107], ["N", "8j", 0.1011, 0.2695, 0.0128], ["H", "8j", 0.0637, 0.049, 0.6926], ["H", "8j", 0.1782, 0.302, 0.5103], ["H", "8j", 0.1788, 0.3007, 0.0129], ["H", "8j", 0.1874, 0.0495, 0.3889]], "relaxed_in": "r²SCAN+rVV10", "starting_structure": "a measured one from the Crystallography Open Database"}, "values": {"refractive_index_at_long_wavelengths": 1.67, "electronic_permittivity": 2.78, "refractive_index_at_589_nm": 1.69, "refractive_index_at_589_nm_by_polarisation": {"perpendicular to the ab plane": 1.47, "along b": 1.78, "along a": 1.81}, "birefringence_at_long_wavelengths": 0.315, "birefringence_at_589_nm": 0.339, "abbe_number": 43, "onset_of_direct_absorption_at_1_per_μm_eV": 6.34, "onset_above_band_gap_eV": 0.21, "onset_of_direct_absorption_at_10_per_μm_eV": 6.47, "direct_absorption_at_589_nm_per_μm": 0, "efficiency_of_an_ideal_solar_cell_0.5_μm_thick_by_direct_absorption_percent": 0.0}, "ground_state": {"method": "r²SCAN+rVV10", "program": "dft", "energy_above_hull_meV_per_atom": 2, "magnetic_order": "none"}, "notes_on_the_results": {"notes": ["Every transition is moved up by 1.19 eV, which makes the least direct gap 6.21 eV, as in HSE06. The band gap in HSE06 is 6.13 eV, and without phonons nothing is absorbed between the two.", "The transition across r²SCAN+rVV10's least direct gap, at the zone-boundary point k = (0, 1, 0), is weak: its Kane energy 2|p|²/m is 0.04 eV, as a mean over polarisations. The first transition at that point whose mean Kane energy is 1 eV or more lies 0.46 eV higher.", "Some polarisation reaches 1 per μm at 6.32 eV, and at 6.50 eV all of them do, a spread of 0.18 eV. The first polarisation lies at 6° from a and the last along b, 90° apart.", "Up to 13 eV, the mean ε₂, smoothed by 0.1 eV, has peaks of 5.8 at 7.1 eV and 5.8 at 7.8 eV."]}, "run_times": {"this_property": ["HSE06 single point with band energies (59 atoms, 12 k-points, bands at 5 k-points): 25 s on 16 vCPUs (AMD EPYC).", "r²SCAN+rVV10 single point with independent-particle optics (59 atoms, 36 k-points, 263 bands, k·p interpolation between the k-points): 49 s on 16 vCPUs (AMD EPYC).", "r²SCAN+rVV10 single point with independent-particle optics (59 atoms, 36 k-points, 1 k-point for the optics, 94 empty bands): 37 s on 16 vCPUs (AMD EPYC).", "Together these used 30 vCPU-minutes."]}}